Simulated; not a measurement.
{"series": "Capture at the levels of Rh_Si in 4H-SiC", "what_changes": "the charge", "about": "These values are gathered from the members' own records, and the series may have further members that aren't given here. A pair of members is compared in the methods that have both. The methods disagree on it if two put it in opposite orders, each by more than any stated margin, and it's otherwise too close to tell if one is within that margin. Signs are counted likewise. A percentage is null where the mean size is within the margin. Agreement between methods doesn't show that they're right.", "quantities": [{"quantity": "the level above the valence band, in eV", "methods_and_checks": ["DFT, in supercells of 120 to 224 sites, with the screened hybrid HSE06, r²SCAN with 1/ε∞ of exact exchange (DD-r²SCAN), the middle-range hybrid HISS and plain r²SCAN. Each has its own band edges and its own curves, along the line between the two charges' minima. A small v is a vacancy. HSE06's levels passed their lab check, missing 55 measured ones, mostly in Si, Ge and GaN, by 0.13 eV on average (10% of the gap), while HISS's and r²SCAN's failed it. HSE06's differences within a host missed by 0.14 eV, nearly their own mean size, its only three in oxides were about 0.4 eV too shallow, and no gate oxide or silicon nitride was checked."], "members": [{"member": "(+1/0)", "note": "It lies on the hexagonal site of Si.", "HSE06": 1.57, "DD-r²SCAN": 1.7, "HISS": 1.76, "r²SCAN": 1.27}, {"member": "(0/-1)", "note": "It lies on the hexagonal site of Si.", "HSE06": 2.14, "DD-r²SCAN": 2.28, "HISS": 2.36, "r²SCAN": 1.83}, {"member": "(-1/-2)", "note": "It lies on the hexagonal site of Si.", "HSE06": 2.65, "DD-r²SCAN": 2.77, "HISS": 2.87, "r²SCAN": 2.32}], "agreement": {"margin": 0.03, "all methods": {"on_each_member's_sign": {"agree": 3, "disagree": 0}, "on_each_pair's_order": {"agree": 3, "disagree": 0}}, "DD-r²SCAN against HSE06": {"on_each_member's_sign": {"agree": 3, "disagree": 0}, "on_each_pair's_order": {"agree": 3, "disagree": 0}, "mean_absolute_difference_as_percent_of_the_mean_size": 6.1, "mean_absolute_difference_in_changes_between_members_as_percent_of_their_mean_size": 1.9}, "HISS against HSE06": {"on_each_member's_sign": {"agree": 3, "disagree": 0}, "on_each_pair's_order": {"agree": 3, "disagree": 0}, "mean_absolute_difference_as_percent_of_the_mean_size": 9.9, "mean_absolute_difference_in_changes_between_members_as_percent_of_their_mean_size": 2.8}, "r²SCAN against HSE06": {"on_each_member's_sign": {"agree": 3, "disagree": 0}, "on_each_pair's_order": {"agree": 3, "disagree": 0}, "mean_difference": -0.313, "mean_absolute_difference_as_percent_of_the_mean_size": 14.8, "mean_absolute_difference_in_changes_between_members_as_percent_of_their_mean_size": 2.8}}}, {"quantity": "the mean of the two charges' relaxation energies, in eV", "methods_and_checks": ["DFT, in supercells of 120 to 224 sites, with the screened hybrid HSE06, r²SCAN with 1/ε∞ of exact exchange (DD-r²SCAN), the middle-range hybrid HISS and plain r²SCAN. Each has its own band edges and its own curves, along the line between the two charges' minima. A small v is a vacancy. These missed their lab check: 20 in HSE06, mostly in GaN, were too large by 0.17 eV on average (53% of their mean), as an offset and not a factor, though changes within a host were good to 28%."], "members": [{"member": "(+1/0)", "note": "It lies on the hexagonal site of Si.", "HSE06": 0.32, "DD-r²SCAN": 0.33, "r²SCAN": 0.29}, {"member": "(0/-1)", "note": "It lies on the hexagonal site of Si.", "HSE06": 0.32, "DD-r²SCAN": 0.32, "r²SCAN": 0.28}, {"member": "(-1/-2)", "note": "It lies on the hexagonal site of Si.", "HSE06": 0.31, "DD-r²SCAN": 0.31, "HISS": 0.35, "r²SCAN": 0.27}]}, {"quantity": "the classical barrier to capturing an electron, in eV, where the level is in the gap and the curves give one under 2.5", "methods_and_checks": ["DFT, in supercells of 120 to 224 sites, with the screened hybrid HSE06, r²SCAN with 1/ε∞ of exact exchange (DD-r²SCAN), the middle-range hybrid HISS and plain r²SCAN. Each has its own band edges and its own curves, along the line between the two charges' minima. A small v is a vacancy. These missed their lab check: half of 16 in HSE06 were 0.12 to 2.3 eV where the measured activation energy is under 0.09, so a high one doesn't show that the real capture is slow."], "members": [{"member": "(+1/0)", "note": "It lies on the hexagonal site of Si. HSE06's, DD-r²SCAN's, HISS's and r²SCAN's rest on an extended curve."}, {"member": "(0/-1)", "note": "It lies on the hexagonal site of Si. HSE06's, DD-r²SCAN's, HISS's and r²SCAN's rest on an extended curve."}, {"member": "(-1/-2)", "note": "It lies on the hexagonal site of Si.", "HSE06": 0.03, "r²SCAN": 0.0}]}, {"quantity": "the classical barrier to capturing a hole, in eV, where the level is in the gap and the curves give one under 2.5", "methods_and_checks": ["DFT, in supercells of 120 to 224 sites, with the screened hybrid HSE06, r²SCAN with 1/ε∞ of exact exchange (DD-r²SCAN), the middle-range hybrid HISS and plain r²SCAN. Each has its own band edges and its own curves, along the line between the two charges' minima. A small v is a vacancy. These missed their lab check: half of 16 in HSE06 were 0.12 to 2.3 eV where the measured activation energy is under 0.09, so a high one doesn't show that the real capture is slow."], "members": [{"member": "(+1/0)", "note": "It lies on the hexagonal site of Si."}, {"member": "(0/-1)", "note": "It lies on the hexagonal site of Si. HSE06's is over 2.5. r²SCAN's rests on an extended curve."}, {"member": "(-1/-2)", "note": "It lies on the hexagonal site of Si. HSE06's is over 2.5."}]}]}